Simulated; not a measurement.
{"formula": "Er3FeGe3", "space_group": "Cmcm", "property": "orbital make-up of the electronic states", "method": {"name": "r²SCAN, with Löwdin's projections of the states", "program": "our DFT code", "known_error": "In our tests on 61 crystals, our DFT code and VASP agreed within 0.05 eV on a centre and 1 point on a share nine times in ten, but another choice of orbitals often changes a share by 10 to 60% of itself, and typically moves a centre by 0.1 eV, or by 0.3 for an early metal's d and 0.7 for a metal's p."}, "notes": ["Our DFT code projects the states on free atoms' orbitals, made orthogonal by Löwdin's method, and our own script averages over energy, so counts and shares are approximate.", "A shell's centre is the mean energy of the middle 80% of its filled states, over all its element's atoms, and its marks are the means around their 10% and 90% points. Its count includes its share of the bonds, so a formally empty shell has one too.", "Energies are from the Fermi level, and states are counted down to −12 eV, or −17 for Er 5d, Ge 4s and Ge 4p. A shell may have gaps between its marks, so its centre is a mean and needn't be a level. Weight in a distant band can pull a mark far out, and the centre too.", "Densities of states are of both spins, and are converged to about 5%, except beside narrow peaks and in dips. Those at the Fermi level are averaged over about 0.1 eV, so beside a steep edge they take in its tail.", "The rest of the states lies in shells that aren't named, such as most elements' outer s, or in no orbital, as between the atoms. Most metals' empty p shells aren't projected on, so their neighbours' counts and shares take in part of that weight.", "The d shell of Er is wide enough to take in part of the neighbours' states, so its weight in the filled states and at the Fermi level can be too high.", "The remaining notes are on the crystal's structure and ground state.", "A real form can lie above another if it is made at high pressure or temperature. DFT can also misrank two forms, as r²SCAN puts rutile above anatase, and hcp Co above bcc.", "Er is calculated as trivalent, with its 4f electrons held in the core, so their moment and levels are left out. Its PAW file is pslibrary's, regenerated with an added f projector that was set by agreement with VASP.", "r²SCAN puts the magnetic metals Cr, Fe and Co too low in energy beside many of their compounds, so one that has been made can seem unstable, most of all where that element is among its competing phases.", "r²SCAN can give a metal moments that are too large, or that the real one lacks, and can choose the wrong order."], "caution": "The crystal's structure or ground state is in some doubt; see the notes after the results.", "values": {"filled_shells": {"Er 5d": {"electrons_per_atom": 2.2, "centre_eV": -2.27, "lower_mark_eV": -7.5, "upper_mark_eV": -0.3}, "Fe 3d": {"electrons_per_atom": 6.6, "centre_eV": -2.63, "lower_mark_eV": -4.0, "upper_mark_eV": -0.7}, "Ge 4s": {"electrons_per_atom": 1.3, "centre_eV": -8.91, "lower_mark_eV": -10.7, "upper_mark_eV": -4.9}, "Ge 4p": {"electrons_per_atom": 3.0, "centre_eV": -2.93, "lower_mark_eV": -6.1, "upper_mark_eV": -1.2}}, "states_at_the_fermi_level_per_eV_per_atom": 0.53, "mean_states_per_eV_per_atom_in_ranges_from_the_fermi_level": {"−1.5 to 0 eV": 0.57, "−0.3 to 0 eV": 0.54, "0 to 0.3 eV": 0.52, "0 to 1.5 eV": 0.54}, "shares_at_the_fermi_level_percent": {"Er 5d": 61, "Fe 3d": 17, "Ge 4p": 13, "Ge 4s": 1, "the rest": 8}, "states_at_the_fermi_level_per_eV_per_atom_of_its_element": {"Er 5d": 0.75, "Fe 3d": 0.63, "Ge 4s": 0.016, "Ge 4p": 0.16}}, "structure": {"cell": {"a": 4.082, "b": 10.41, "c": 13.449}, "sites": [["Er", "4c", 0, 0.0073, 0.25], ["Er", "8f", 0, 0.2876, 0.1016], ["Fe", "4a", 0, 0, 0], ["Ge", "4c", 0, 0.7291, 0.25], ["Ge", "8f", 0, 0.4257, 0.5923]], "relaxed_in": "r²SCAN", "starting_structure": "a calculated one from the Materials Project"}, "ground_state": {"method": "r²SCAN", "program": "our DFT code", "energy_above_hull_meV_per_atom": 89, "magnetic_order_without_4f_moments": "ferromagnetic", "kind_of_order_is_decided_in_this_method": false}, "notes_on_the_results": {"notes": ["Within 1.5 eV of the Fermi level the density of states, per eV and atom and averaged over about 0.1 eV, is highest (0.75) at +0.60 eV. Within 1.5 eV of the Fermi level it is lowest (0.38) at +1.35 eV.", "The remaining notes are on the crystal's structure and ground state.", "Another structure of this formula, one built by analogy with a form of Er₃FeSi₃, in space group C2/m, lies 63 meV per atom below the crystal.", "The magnetic order is undecided, since the lowest states are too close to rank with confidence."]}, "run_times": {"this_property": ["Our DFT code, r²SCAN single point with density of states (14 atoms, 243 k-points, 1,445-point k-mesh for the density of states, spin-polarised): 2.2 min on 16 vCPUs (AMD EPYC)."]}}